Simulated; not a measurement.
{"material": "amorphous Si₅₃B₃₃Zr₁₄ oxynitride with 37% N", "family": "silicate glasses and oxynitrides", "design": {"base": "Si", "second": "B", "second_percent": 33, "third": "Zr", "third_percent": 14, "fourth": null, "fourth_percent": 0, "nitrogen": 37}, "nominal_atomic_percent": {"B": 12.95, "N": 22.48, "O": 38.28, "Si": 20.8, "Zr": 5.49}, "method": "One cell of this glass, which learned potentials quenched from the melt and DFT then relaxed. One cell's values scatter about the glass's. Springs kept the hot anions from pairing. So fast a quench leaves more disorder than a real glass has, and the composition may really crystallise or unmix. VASP then calculated the cells in r²SCAN+rVV10 at one k-point, without spin. A cell counts as relaxed if no force is over 0.15 eV/Å. A learned potential proposes how the ions follow a strain or a field, and directions in which it slides are pinned. That can leave one cell's modulus a fifth too high. The moduli are Voigt's averages, an upper bound. Neighbours are counted within 1.32 times the cation's usual distance to its three nearest anions, and their means are over the cations. The mean bond length averages each kind of bond's median. The formation energy is from the elements' crystals and molecules, whose runs had their own cutoff and k-meshes, with no correction. The electrons' responses are plain r²SCAN's. The spectrum is of independent electrons on a finer mesh, with the empty bands raised by HSE06's shift. Tauc's line is fitted where α is 30,000 to 100,000 per cm, and no gap is given where it ends well below the cells' lowest transitions. The index is at 633 nm, from ε∞ in a finite field, with that spectrum's dispersion.", "check_against_measurements": {"summary": "Against measurements on dense films and bulk glasses of oxides and oxynitrides, this method's mean error, and its root-mean-square error in a change, were: density 1% low and 5% (45 cases); Young's modulus 18% low and 21% (29 cases); index 1% high and 3% (34 cases); dielectric constant κ 3% low and 37% (76 cases); Tauc gap 13% low and 23% (31 cases, and 1 with no value). Over amorphous materials of all sorts, they were 1% high and 2% for 50 bond lengths, and 1% high and 13% for 53 coordination numbers. No formation energy or thermal conductivity was compared.", "properties": {"density": {"bar": "met", "least_change_taken_as_resolved": "12%"}, "Young's modulus": {"bar": "missed, with an error in a change of 21% (23% among films), against a bar of 11% and 64% for predicting no change", "least_change_taken_as_resolved": "26%"}, "refractive index": {"bar": "missed, with an error in a change of 4.1% among films, against a bar of 3.5% and 19% for predicting no change", "least_change_taken_as_resolved": "7%"}, "dielectric constant κ": {"bar": "missed, with an error in a change of 37% (45% among films), against a bar of 15% and 90% for predicting no change", "least_change_taken_as_resolved": "57%"}, "Tauc gap": {"bar": "missed, with an error in a change of 23%, against a bar of 9% and 39% for predicting no change", "least_change_taken_as_resolved": "26%"}, "mean bond length": {"bar": "missed, with an error in a change of 2.7% among films, against a bar of 2% and 22% for predicting no change", "least_change_taken_as_resolved": "4%"}, "mean coordination number": {"bar": "missed, with an error in a change of 13% (15% among films), against a bar of 10% and 69% for predicting no change", "least_change_taken_as_resolved": "17%"}}}, "caution": "Some of these results are doubtful; see the notes after them.", "atoms_in_the_cell": {"B": 13, "N": 23, "O": 39, "Si": 22, "Zr": 5}, "density_g_per_cm3": 2.639, "youngs_modulus_gpa": 85.763, "mean_coordination": 3.825, "mean_bond_length_angstrom": 1.691, "formation_energy_ev_per_atom": -2.141, "bulk_modulus_gpa": 52.502, "shear_modulus_gpa": 34.927, "failures": [], "structure_from_the_learned_potential": {"cubic_cell_side_angstrom": 11.069, "positions_angstrom": {"B": [[9.151, 1.435, 10.137], [6.749, 7.222, 1.798], [10.916, 0.592, 6.806], [2.674, 5.211, 7.763], [2.862, 7.775, 6.984], [8.965, 6.592, 2.559], [6.274, 9.39, 1.038], [2.457, 1.085, 9.516], [7.071, 10.443, 7.551], [4.302, 9.602, 8.179], [5.404, 0.472, 6.921], [6.221, 2.675, 6.166], [9.025, 3.187, 3.502]], "N": [[8.665, 2.033, 9.134], [6.547, 0.54, 7.941], [0.12, 8.12, 8.063], [1.934, 4.106, 7.248], [4.593, 10.337, 6.94], [2.789, 8.555, 5.742], [0.828, 5.188, 1.691], [5.506, 1.42, 5.834], [10.908, 8.461, 5.282], [7.132, 8.541, 1.529], [1.543, 6.874, 3.843], [5.859, 4.096, 1.899], [10.074, 7.234, 2.858], [4.289, 10.615, 4.207], [7.712, 6.165, 2.321], [3.039, 10.429, 1.462], [1.162, 7.928, 1.16], [2.236, 6.58, 7.369], [1.33, 3.657, 4.106], [1.662, 9.706, 3.453], [7.334, 9.31, 6.895], [1.204, 0.955, 10.173], [4.129, 3.262, 3.943]], "O": [[10.869, 9.681, 10.064], [5.527, 8.482, 5.156], [0.413, 1.708, 7.353], [3.991, 2.219, 1.434], [10.889, 5.893, 6.148], [1.968, 3.437, 11.064], [2.674, 9.217, 10.41], [5.939, 5.41, 4.21], [9.799, 9.999, 3.294], [10.258, 10.731, 7.64], [2.311, 1.222, 3.308], [5.734, 5.357, 10.564], [3.481, 5.29, 0.97], [3.537, 0.768, 10.37], [6.949, 10.627, 4.528], [6.775, 6.878, 8.266], [1.669, 5.946, 10.215], [7.493, 2.617, 6.671], [3.624, 5.535, 5.387], [8.205, 8.3, 4.509], [4.763, 9.944, 9.373], [10.978, 0.42, 5.454], [9.908, 4.147, 3.073], [0.423, 2.331, 1.992], [5.417, 10.222, 0.585], [6.234, 3.172, 8.821], [5.472, 6.754, 1.639], [9.343, 1.886, 3.645], [3.872, 5.117, 8.442], [2.553, 1.916, 5.804], [8.953, 7.242, 6.879], [3.508, 8.429, 8.078], [8.7, 8.869, 8.941], [5.576, 3.885, 6.198], [0.471, 10.717, 1.34], [7.758, 3.653, 3.743], [2.785, 1.641, 8.335], [9.687, 0.759, 0.032], [5.924, 1.508, 3.052]], "Si": [[3.005, 10.751, 3.147], [0.07, 11.061, 10.843], [4.217, 9.452, 5.477], [1.586, 9.428, 1.671], [7.014, 9.139, 5.168], [1.881, 2.439, 7.216], [10.227, 9.399, 8.591], [5.074, 5.326, 0.951], [7.307, 2.139, 8.238], [3.892, 10.26, 10.841], [1.982, 4.982, 0.407], [0.401, 3.837, 2.678], [0.747, 6.803, 2.344], [10.563, 7.379, 6.626], [5.687, 0.573, 4.332], [2.596, 2.566, 4.331], [4.988, 2.766, 2.526], [4.746, 4.563, 4.915], [6.886, 4.822, 3.049], [9.751, 8.564, 4.018], [1.478, 8.388, 4.59], [7.896, 7.93, 7.852]], "Zr": [[1.699, 7.728, 9.453], [5.762, 5.104, 8.663], [10.819, 0.587, 3.51], [2.156, 1.713, 0.927], [1.567, 5.337, 5.43]]}}, "structure_relaxed_by_dft": {"cubic_cell_side_angstrom": 11.078, "positions_angstrom": {"B": [[9.173, 1.423, 10.093], [6.76, 7.235, 1.8], [10.953, 0.575, 6.805], [2.632, 5.236, 7.732], [2.769, 7.788, 7.012], [8.977, 6.606, 2.546], [6.294, 9.419, 1.052], [2.513, 1.107, 9.502], [7.067, 10.445, 7.599], [4.223, 9.565, 8.235], [5.373, 0.438, 6.986], [6.18, 2.651, 6.201], [9.065, 3.191, 3.513]], "N": [[8.677, 2.07, 9.122], [6.521, 0.52, 8.008], [0.112, 8.083, 8.08], [1.908, 4.107, 7.231], [4.562, 10.3, 7.003], [2.749, 8.581, 5.755], [0.82, 5.202, 1.648], [5.473, 1.388, 5.891], [10.913, 8.463, 5.283], [7.137, 8.552, 1.541], [1.531, 6.908, 3.795], [5.887, 4.093, 1.902], [10.083, 7.268, 2.826], [4.279, 10.616, 4.253], [7.726, 6.173, 2.321], [3.1, 10.456, 1.487], [1.172, 7.938, 1.088], [2.206, 6.55, 7.255], [1.353, 3.66, 4.058], [1.664, 9.707, 3.413], [7.337, 9.32, 6.917], [1.257, 0.965, 10.157], [4.151, 3.253, 3.936]], "O": [[10.957, 9.66, 10.025], [5.523, 8.48, 5.196], [0.437, 1.685, 7.359], [4.028, 2.207, 1.43], [10.867, 5.885, 6.094], [2.009, 3.448, 11.058], [2.605, 9.36, 10.504], [5.973, 5.398, 4.227], [9.825, 10.008, 3.287], [10.275, 10.727, 7.638], [2.322, 1.22, 3.299], [5.681, 5.363, 10.565], [3.485, 5.277, 1.05], [3.595, 0.803, 10.368], [6.936, 10.628, 4.557], [6.775, 6.88, 8.293], [1.761, 5.991, 10.228], [7.451, 2.602, 6.712], [3.609, 5.532, 5.317], [8.205, 8.312, 4.515], [4.735, 9.867, 9.432], [11.035, 0.387, 5.45], [9.936, 4.159, 3.056], [0.443, 2.34, 1.948], [5.464, 10.282, 0.598], [6.198, 3.158, 8.86], [5.484, 6.759, 1.644], [9.418, 1.899, 3.678], [3.848, 5.146, 8.402], [2.544, 1.923, 5.783], [8.959, 7.259, 6.901], [3.328, 8.467, 8.152], [8.711, 8.883, 8.965], [5.538, 3.872, 6.209], [0.513, 10.715, 1.285], [7.795, 3.647, 3.742], [2.827, 1.658, 8.315], [9.727, 0.706, 11.021], [5.933, 1.495, 3.091]], "Si": [[3.022, 10.754, 3.169], [0.125, 11.067, 10.798], [4.201, 9.442, 5.52], [1.647, 9.447, 1.607], [7.014, 9.145, 5.199], [1.894, 2.447, 7.206], [10.239, 9.382, 8.561], [5.08, 5.323, 0.971], [7.279, 2.127, 8.279], [3.931, 10.317, 10.886], [2.016, 4.994, 0.403], [0.416, 3.842, 2.645], [0.734, 6.818, 2.304], [10.573, 7.363, 6.627], [5.672, 0.572, 4.384], [2.612, 2.575, 4.314], [5.019, 2.758, 2.53], [4.755, 4.561, 4.908], [6.917, 4.82, 3.056], [9.752, 8.573, 4.021], [1.469, 8.407, 4.579], [7.89, 7.94, 7.872]], "Zr": [[1.559, 7.855, 9.701], [5.727, 5.096, 8.658], [10.872, 0.573, 3.51], [2.188, 1.728, 0.917], [1.559, 5.353, 5.396]]}}, "notes_on_the_results": {"known_limit": "Over the 6 cells of amorphous Si₅₃B₃₃Zr₁₄ oxynitride with 37% N, 11 of the 79 B atoms have only two neighbours. The learned potential's fast quench often leaves such atoms, so boron's coordination here, and the properties that depend on it, needn't be a real glass's."}, "run_times": ["melt and quench on the learned potential PET-MAD-S 1.6 (with VASP's single points, to correct its pressure), 6 runs (99 to 102 atoms): 6,451 to 6,958 s each on 4 vCPUs (AMD EPYC).", "r²SCAN+rVV10 relaxation in VASP, 6 runs (99 to 102 atoms): 346 to 1,730 s each on 16 vCPUs (AMD EPYC, Intel Xeon).", "r²SCAN response to a field in VASP, 4 runs (99 to 102 atoms): 1,110 to 3,690 s each on 16 vCPUs (AMD EPYC, Intel Xeon).", "r²SCAN+rVV10 force constants in VASP, 4 runs (99 to 102 atoms): 607 to 1,785 s each on 16 vCPUs (AMD EPYC, Intel Xeon).", "r²SCAN+rVV10 elastic constants in VASP, 6 runs (99 to 102 atoms): 600 to 1,583 s each on 16 vCPUs (AMD EPYC, Intel Xeon).", "HSE06 levels in VASP, 4 runs (99 to 102 atoms): 147 to 277 s each on 16 vCPUs (AMD EPYC, Intel Xeon).", "r²SCAN optical spectrum in VASP, 4 runs (99 to 102 atoms): 580 to 742 s each on 16 vCPUs (AMD EPYC, Intel Xeon)."]}